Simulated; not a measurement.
{"what": "the O 1s, Ga 2p and N 1s XPS lines at a defect", "defect": "a vacancy of N", "passivant": "O", "place": "1.6 Å into the GaN from interface 1, the Ga face, (0001), of GaN under Al₀.₂₅Ga₀.₇₅N", "stack": "Al₀.₂₅Ga₀.₇₅N on GaN(0001)", "model": "The clean cell has 320 atoms and is 12.7 × 11.0 Å in the plane. It repeats 13 Å of GaN and 13 Å of Al₀.₂₅Ga₀.₇₅N, with no vacuum. The cell is a coherent (0001) superlattice of 13 Å of GaN and 13 Å of Al₀.₂₅Ga₀.₇₅N, with GaN's r²SCAN lattice constant in the plane (a = 3.184 Å). The Al₀.₂₅Ga₀.₇₅N is stretched by 0.7%. An alloy is ordered, so that each site's four neighbours have their sublattice's mean composition, and its band edges differ somewhat from a random one's. The stack has no carriers to screen its interfaces' polarisation charges, so each layer has a field, and there is no electron gas. It was built from the ideal lattices, and r²SCAN relaxed its atoms and its period.", "method": "XPS binding energies by ΔSCF in VASP 6.6.1, with plane waves to 420 eV and PAW potentials, in the screened hybrid HSE06, the meta-GGA r²SCAN and the GGA PBEsol, each self-consistent. A binding energy is the total energy with one core electron taken from one atom, less the ground state's, with the atoms held. The valence electrons relax about the hole. The hole is spherical and has no spin, and the other core electrons are frozen, so there are no multiplets, spin–orbit splittings, satellites or widths. The structures were relaxed beforehand in our DFT code's HSE06. The runs have the one k-point (¼, ¼, ¼). The electron leaves the cell, and the hole's periodic images are removed by this study's own solution of Komsa and Pasquarello's model, with the layers' calculated optical permittivities. That leaves a lone hole at its nearest interface, with the thick layer on each side going on for ever, and with any layer of under 8.5 Å between them as it is. No layer has free carriers. The defect has the lowest form that a search found near its site, from starts that were built by rule or proposed by learned potentials. It's named as it was built, and its bonds show what it became. Only a few of the added and near atoms have a hole. Most near ones were picked for a bond to an added atom or for the largest change of their potential in our DFT code, so they aren't typical. Each charge has the spin that a search for lower electronic states found in our DFT code, and keeps it with the hole. Of the charges that stayed at the defect, those given are up to three that HSE06 has lowest as the Fermi level crosses the gap of GaN, with the one at its top, and the neutral one of a bare O vacancy. None under −4 was tried, and those over +4 only for some impurities and added protons. The defect's own images are removed by that model too, with static permittivities, and its cell is lined up with the clean stack at the far atoms. The PAW files are Al_GW, Ga_d, N and O. VASP's warning from BRMIX comes once, as a charged cell's run starts from neutral atoms' densities, and is harmless there. Where mixing didn't settle, a run went on by direct minimisation, and any error from FEXCP is that first try's.", "known_errors": "Against measurements, this study's HSE06 values (r²SCAN's at metals) were off on average by 0.32 eV (28.4%) in 55 shifts of atoms at interfaces or defects (with the right sign in 50 of the 51 of 0.3 eV or more), 0.33 eV (12.1%) in 16 shifts between layers (with the right sign in 16 of the 16 of 0.3 eV or more) and 0.42 eV (42% of a typical shift of 1 eV) in 38 lines counted from another element's or from a metal's Fermi level. Our marks are 25% with nine right signs in ten for each of the first two groups, and 0.5 eV for the third. By those, the first misses. Without GeO₂'s values, whose miss led us to change Ge's PAW file, the first group was 0.29 eV (26.6%) off, and the first misses. 49 more measured values have no calculated one. A measured peak's assignment to a bonding is itself often inferred, and some were measured on another shell, as Ga's and Ge's 3d. Of the shifts in the first two groups, O's 12 were 0.50 eV (32.1%) off; Ga's 6 were 0.39 eV (55%) off, too small. As a test of the frozen core, HSE06's shifts between gas molecules were set against all-electron ΔSCF in PySCF: O 1s was, on average over 15 shifts, 0.02 eV (1%) off; Ga 2p was, on average over 2 shifts, 0.08 eV (5%) too large; N 1s was, on average over 5 shifts, 0.07 eV (2%) off. In r²SCAN, a cell of twice the area moved six shifts in three clean stacks by up to 0.04 eV (4% of a shift of 1 eV), and a 4 × 4 mesh of k-points by up to 0.01. A shift between two layers includes this model's interface dipole. Its error can only be judged from the band offsets, which have the functional's own error too. Over this study's defects the size checks average 0.02, 0.03 and 0.07 eV at charges 0, ±1 and ±2 (about 9, 3 and 6% of the initial-state changes), though far-reaching forms have none. At ±3 and ±4, where few have one, the correction for the defect's images averages 0.4 eV (25%). No higher charge has one, so those are the least sure. ", "conventions": "A shift is positive where the binding energy is higher, and counts from a layer's mean line in the clean stack: Ga 2p and N 1s from that of the GaN. A mean line is that of the layer's regular inner atoms, with their mean initial state and the mean screening of up to three of them. A shift's initial-state part is that of the core's Kohn–Sham level in the ground state, and its final-state part is the rest, which comes from how the hole is screened. Each binding energy is calculated as a difference from the same line in a gas, and put on an absolute scale by the measured O 1s at 539.9 eV in H₂O (as given in Huang, J. Chem. Theory Comput., 20, 7990, 2024) and N 1s at 405.56 eV in NH₃ (as given in Huang, J. Chem. Theory Comput., 20, 7990, 2024). A shift uses no measured value. The valence edge of GaN is its bulk's, at the layer's middle in the clean stack, in each functional's own bands, and a crystal's includes spin–orbit coupling. Its distance from this cell's last filled level is our DFT code's, with r²SCAN's for PBEsol. A measurement from the Fermi level is higher by that level's height over the edge. An IAO charge is an atom's charge in our DFT code's intrinsic atomic orbitals, in HSE06, without the hole. Atoms keep their numbers in the clean stack. A depth counts from the plane that divides two layers, which an interface's own atoms can lie on either side of. Interface 1 is the Ga face, (0001), of GaN under Al₀.₂₅Ga₀.₇₅N. Interface 2 is the N face, (000-1), of GaN against Al₀.₂₅Ga₀.₇₅N. Added atoms follow the last. A change is an atom's binding energy with the defect, less its own in the clean stack. Places in Å count from the defect's centre, with z across the layers.", "mean_lines_of_the_clean_stack": [{"line": "Ga 2p", "layer": "GaN", "inner_atoms": 48, "of_which_a_hole_counts_in_the_mean": 1, "shift_eV": "the zero", "Ga 2p binding energy from the valence edge of GaN, less that of gaseous GaCl₃ from the vacuum, eV": {"HSE06": -11.14, "r²SCAN": -10.56, "PBEsol": -10.24}, "standard_deviation_of_their_initial_state_shifts_in_PBEsol_eV": 0.02, "slope_of_the_layer's_initial_state_shifts_along_z_in_PBEsol_eV_per_nm": 0.08, "part of the line that is screening by the other layers, in the continuum model, eV": 0.0}, {"line": "N 1s", "layer": "GaN", "inner_atoms": 48, "of_which_a_hole_counts_in_the_mean": 1, "shift_eV": "the zero", "N 1s binding energy from the valence edge of GaN, eV": {"HSE06": 395.25, "r²SCAN": 395.71, "PBEsol": 396.17}, "standard_deviation_of_their_initial_state_shifts_in_PBEsol_eV": 0.02, "slope_of_the_layer's_initial_state_shifts_along_z_in_PBEsol_eV_per_nm": 0.08, "part of the line that is screening by the other layers, in the continuum model, eV": 0.0}, {"line": "Ga 2p", "layer": "Al₀.₂₅Ga₀.₇₅N", "inner_atoms": 36, "of_which_a_hole_counts_in_the_mean": 1, "shift_eV": {"HSE06": 0.1, "r²SCAN": 0.1, "PBEsol": 0.1}, "Ga 2p binding energy from the valence edge of GaN, less that of gaseous GaCl₃ from the vacuum, eV": {"HSE06": -11.04, "r²SCAN": -10.46, "PBEsol": -10.14}, "standard_deviation_of_their_initial_state_shifts_in_PBEsol_eV": 0.02, "slope_of_the_layer's_initial_state_shifts_along_z_in_PBEsol_eV_per_nm": -0.09, "part of the line that is screening by the other layers, in the continuum model, eV": 0.0}, {"line": "N 1s", "layer": "Al₀.₂₅Ga₀.₇₅N", "inner_atoms": 48, "of_which_a_hole_counts_in_the_mean": 1, "shift_eV": {"HSE06": -0.06, "r²SCAN": -0.05, "PBEsol": -0.06}, "N 1s binding energy from the valence edge of GaN, eV": {"HSE06": 395.19, "r²SCAN": 395.66, "PBEsol": 396.1}, "standard_deviation_of_their_initial_state_shifts_in_PBEsol_eV": 0.03, "slope_of_the_layer's_initial_state_shifts_along_z_in_PBEsol_eV_per_nm": -0.09, "part of the line that is screening by the other layers, in the continuum model, eV": 0.0}], "the_same_atoms_in_the_clean_stack": [{"atom": "Ga153", "place": "1.0 Å into the GaN from interface 1", "bonds_angstrom": {"N133": 1.945, "N129": 1.945, "N142": 1.946, "N169": 1.961}, "iao_charge": 0.85, "Ga 2p shift, eV": {"HSE06": 0.07, "r²SCAN": 0.06, "PBEsol": 0.06}, "parts_of_PBEsol's_shift_eV": {"initial_state": 0.05, "final_state": 0.01}}, {"atom": "N139", "place": "1.6 Å into the GaN from interface 1", "bonds_angstrom": {"Ga147": 1.945, "Ga151": 1.945, "Ga160": 1.946, "Ga123": 1.957}, "iao_charge": -0.85, "N 1s shift, eV": {"HSE06": 0.05, "r²SCAN": 0.05, "PBEsol": 0.05}, "parts_of_PBEsol's_shift_eV": {"initial_state": 0.04, "final_state": 0.01}}], "with_the_defect": [{"charge": "+1", "net_spin_moment_mu_B": 0, "Fermi levels at which our DFT code's HSE06 has it lowest of the charges that stayed at the defect, in eV over the valence edge of GaN where that layer comes nearest, in a gap of 3.21 eV": [0.0, 3.21], "place": "1.6 Å into the GaN from interface 1", "new_bonds_angstrom": {"Ga117–O321": 2.05, "Ga145–O321": 2.03, "Ga153–O321": 2.03, "Ga160–O321": 2.03}, "atoms_with_a_hole": [{"atom": "O321", "which": "added", "place": "1.6 Å into the GaN from interface 1", "bonds_angstrom": {"Ga145": 2.027, "Ga160": 2.027, "Ga153": 2.027, "Ga117": 2.055}, "iao_charge": -0.7, "O 1s binding energy from the valence edge of GaN, eV": {"HSE06": 530.28, "r²SCAN": 530.82, "PBEsol": 531.06}}, {"atom": "Ga153", "which": "bonded to the added O", "place": "1.0 Å into the GaN from interface 1", "bonds_angstrom": {"N142": 1.914, "N129": 1.915, "N169": 1.927, "O321": 2.027}, "iao_charge": 0.9, "Ga 2p shift, eV": {"HSE06": 0.99, "r²SCAN": 0.95, "PBEsol": 0.89}, "parts_of_PBEsol's_shift_eV": {"initial_state": 0.82, "final_state": 0.07}, "change_eV": {"HSE06": 0.93, "r²SCAN": 0.89, "PBEsol": 0.83}, "parts_of_PBEsol's_change_eV": {"initial_state": 0.77, "final_state": 0.06}}, {"atom": "N139", "which": "3.2 Å from the defect's centre", "place": "1.6 Å into the GaN from interface 1", "bonds_angstrom": {"Ga160": 1.914, "Ga151": 1.949, "Ga123": 1.963, "Ga147": 1.963}, "iao_charge": -0.85, "N 1s shift, eV": {"HSE06": 0.53, "r²SCAN": 0.51, "PBEsol": 0.48}, "parts_of_PBEsol's_shift_eV": {"initial_state": 0.47, "final_state": 0.01}, "change_eV": {"HSE06": 0.48, "r²SCAN": 0.46, "PBEsol": 0.43}, "parts_of_PBEsol's_change_eV": {"initial_state": 0.42, "final_state": 0.01}}], "near_atoms_angstrom": {"O321": [0.0, 0.0, 0.0], "Ga160": [0.0, 1.91, 0.66], "Ga145": [-1.66, -0.96, 0.65], "Ga153": [1.66, -0.96, 0.66], "Ga117": [0.0, 0.0, -2.05], "N161": [-1.59, -0.92, 2.56], "N105": [1.59, -0.92, -2.58], "N112": [0.0, 1.84, -2.58], "N97": [-1.59, -0.92, -2.58], "N139": [1.59, 2.74, 0.0], "N142": [3.17, 0.01, 0.0], "N132": [-1.59, 2.74, -0.01], "N129": [1.58, -2.75, -0.01], "N141": [-3.18, 0.01, 0.0], "N137": [-1.58, -2.76, 0.0], "N169": [1.58, -0.95, 2.59], "N176": [-0.03, 1.85, 2.59]}, "PBEsol's initial-state changes of the near atoms' lines, with no hole, eV": {"Ga160 2p": 0.77, "Ga145 2p": 0.77, "Ga153 2p": 0.77, "Ga117 2p": 0.76, "N161 1s": 0.43, "N105 1s": 0.43, "N112 1s": 0.43, "N97 1s": 0.43, "N139 1s": 0.42, "N142 1s": 0.42, "N132 1s": 0.42, "N129 1s": 0.42, "N141 1s": 0.42, "N137 1s": 0.42, "N169 1s": 0.46, "N176 1s": 0.46}}], "agreement_of_the_functionals_on_the_changes": {"margin": 0.1, "all methods": {"on_each_atom's_sign": {"agree": 2, "disagree": 0}, "on_each_pair's_order": {"agree": 1, "disagree": 0}}, "r²SCAN against HSE06": {"on_each_atom's_sign": {"agree": 2, "disagree": 0}, "on_each_pair's_order": {"agree": 1, "disagree": 0}, "mean_difference": -0.03, "mean_absolute_difference_as_percent_of_the_mean_size": 4.3, "mean_absolute_difference_in_changes_between_atoms_as_percent_of_their_mean_size": 4.4}, "PBEsol against HSE06": {"on_each_atom's_sign": {"agree": 2, "disagree": 0}, "on_each_pair's_order": {"agree": 1, "disagree": 0}, "mean_difference": -0.075, "mean_absolute_difference_as_percent_of_the_mean_size": 10.6, "mean_absolute_difference_in_changes_between_atoms_as_percent_of_their_mean_size": 11.1}}, "median minutes for one hole on 32 CPUs, with each functional starting from the last one's orbitals": {"PBEsol": 9.7, "r²SCAN": 8.1, "HSE06": 108.7}, "run_times": ["single points of the ground state in VASP, in PBEsol, then r²SCAN, then HSE06, 2 runs (320 atoms): 9,010 to 9,746 s each on 32 vCPUs (AMD EPYC).", "single points with a core hole in VASP, in PBEsol, then r²SCAN, then HSE06, 9 runs (320 atoms): 5,582 to 10,935 s each on 32 vCPUs (AMD EPYC, Intel Xeon)."]}